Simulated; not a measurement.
{"material": "Sc₃CoC₄ on CdTe(001)", "family": "metallic compounds on III–V and II–VI semiconductors", "design": {"semiconductor": "CdTe", "face": "(001)", "contact": "Sc3CoC4"}, "name": "Sc₃CoC₄ on CdTe(001)", "semiconductor": "CdTe", "semiconductor_face": "(001)", "contact": "Sc3CoC4", "contact_structure": "relaxed from COD 4109719", "contact_space_group": "Immm", "spin": "none, so any magnetic order is left out", "terminating_element": null, "segregated_element": null, "method": "Periodic cells of alternating semiconductor and contact, each with two interfaces and its own orientation of the contact, which takes the strain. The learned potential PET-MAD chose each cell's endings and arrangement. Our DFT code then relaxed all but the semiconductor's middle in r²SCAN (PAW, 480 eV). A barrier joins r²SCAN's Fermi level to the bulk's HSE06 band edges through the electrostatic potential in that middle, with spin–orbit coupling in the valence edge. It and the interface energy are means of the cell's two interfaces. The interface energy is against the bulk semiconductor and the strained contact, whose strain energy is the learned potential's, at the chemical potentials given, which are in the middle of any range that is left free, and against the pure element for any added atoms. That with no reservoir has each cell at the potentials that favour it least, of those that the two crystals allow. A relaxation has settled once its forces are under 0.12 eV/Å and the next step promises under 0.03 eV, or once they are under 0.35 eV/Å and two steps have gained under 0.03 eV.", "check_against_measurements": {"summary": "This method failed its comparison with measurements on such contacts. Against 47 published barriers of cleanly laid contacts on III–V crystals, nearly all pure metals and two on an antimony-covered face, it was 0.30 eV off (root mean square), and 0.19 eV too low on average. The difference between two contacts on one crystal was 0.22 eV off, which is worse than the 0.17 eV of predicting none, though the difference between two semiconductors under one metal did beat that. These compounds, the ordered alloys and interface energies are unchecked. So these values are this method's, and aren't known to be a real contact's.", "properties": {}}, "notes": ["every interface is clean and at 0 K; the search lets the outer 3 to 4 Å of each crystal mix, which for a reactive metal can take up most or all of the contact, as that may be only 11 Å thick", "the search is short and can miss the lowest arrangement, and the barriers have no image lowering or band bending", "the k-mesh is shifted to leave out the zone's centre, so states at a band's very edge aren't sampled; a negative barrier means that the Fermi level lies in the band, and its size is rough", "VASP supplied the band edges' small steps from the k-mesh to the true extrema, and the spin–orbit shift", "the comparison with measurements above has no II–VI crystal; in a separate one, electron barriers on ZnS, ZnTe and CdTe were nearly 0.4 eV too low"], "caution": "Some of these results are doubtful; see the notes after them.", "electron_barrier_eV": 0.2, "hole_barrier_eV": 1.04, "hse06_band_gap_eV": 1.24, "interface_energy_J_per_m2": -0.2, "interface_energy_with_no_reservoir_J_per_m2": 1.26, "values_are": "means over the cells", "cells_without_a_result": 0, "barrier_standard_error_eV": 0.09, "barrier_standard_error_is": "from the difference between a cell's two interfaces", "chemical_potentials_against_the_elements_eV": {"Cd": -0.57, "Te": -0.57, "Sc": -0.54, "Co": -1.63, "C": -0.41}, "cells": [{"contact_face": "(101)", "contact_strains_percent": [5.8, 1.3], "area_angstrom2": 86.1, "formula": "C48Cd27Co12Sc45Te35", "electron_barrier_eV": 0.26, "hole_barrier_eV": 0.98, "interface_energy_J_per_m2": -0.26, "rough_electron_barriers_at_the_semiconductors_upper_and_lower_faces_from_the_field_in_its_middle_eV": [0.4, 0.11], "k_mesh": [4, 4, 1], "largest_force_eV_per_angstrom": 0.095, "relaxation_settled": true, "thickest_mixed_layer_angstrom": 0.0, "contact_atoms": 105, "contact_atoms_over_3.6_angstrom_from_the_semiconductors": 79, "structure_from_the_learned_potential": {"lattice_angstrom": [[9.278, 0.0, 0.0], [0.0, 9.278, 0.0], [1.66, 0.793, 40.935]], "species": ["Sc", "Sc", "Sc", "C", "C", "C", "C", "C", "C", "Co", "Co", "Co", "C", "C", "C", "C", "C", "C", "Sc", "Sc", "Sc", "Sc", "Sc", "Sc", "Sc", "Sc", "Sc", "Te", "Te", "Te", "Te", "Te", "Cd", "Cd", "Cd", "Te", "Te", "Te", "Te", "Cd", "Cd", "Cd", "Cd", "Te", "Te", "Te", "Te", "Cd", "Cd", "Cd", "Cd", "Te", "Te", "Te", "Te", "Cd", "Cd", "Cd", "Cd", "Te", "Te", "Te", "Te", "Cd", "Cd", "Cd", "Cd", "Te", "Te", "Te", "Te", "Cd", "Cd", "Cd", "Cd", "Te", "Te", "Te", "Te", "Cd", "Cd", "Cd", "Cd", "Te", "Te", "Te", "Te", "Te", "Te", "Sc", "Sc", "Sc", "Sc", "Sc", "Sc", "Sc", "Sc", "Sc", "C", "C", "C", "C", "C", "C", "Co", "Co", "Co", "C", "C", "C", "C", "C", "C", "Sc", "Sc", "Sc", "Sc", "Sc", "Sc", "Sc", "Sc", "Sc", "C", "C", "C", "C", "C", "C", "Co", "Co", "Co", "C", "C", "C", "C", "C", "C", "Sc", "Sc", "Sc", "Sc", "Sc", "Sc", "Sc", "Sc", "Sc", "C", "C", "C", "C", "C", "C", "Co", "Co", "Co", "C", "C", "C", "C", "C", "C", "Sc", "Sc", "Sc", "Sc", "Sc", "Sc"], "cartesian_positions_angstrom": [[6.14, 8.524, -16.529], [3.062, 2.312, -16.517], [9.219, 5.43, -16.518], [7.2, 1.366, -15.957], [8.26, 0.302, -15.96], [4.14, 4.47, -15.9], [2.091, 6.518, -15.896], [1.05, 7.573, -15.885], [5.183, 3.417, -15.858], [7.264, 3.483, -15.638], [1.103, 0.366, -15.631], [4.173, 6.543, -15.476], [6.265, 6.577, -15.119], [4.211, 8.643, -15.109], [1.111, 2.435, -15.106], [0.039, 3.498, -15.083], [7.29, 5.496, -15.05], [3.129, 0.397, -15.061], [2.183, 4.559, -14.761], [8.406, 7.675, -14.684], [5.309, 1.49, -14.617], [8.463, 1.574, -14.109], [2.363, 7.793, -13.965], [5.392, 4.717, -13.934], [5.511, 7.82, -13.43], [2.22, 1.625, -13.365], [8.464, 4.629, -13.341], [6.609, 2.56, -12.21], [0.171, 8.9, -12.22], [2.416, 4.41, -11.971], [3.848, -0.017, -11.711], [6.719, 6.152, -11.489], [4.698, 4.763, -9.986], [0.023, 9.147, -9.197], [4.527, 0.057, -9.01], [0.029, 2.475, -8.439], [4.681, 2.609, -8.084], [-0.02, 6.588, -8.32], [4.566, 6.835, -7.957], [7.186, 2.333, -6.56], [7.106, 6.949, -6.535], [2.157, 2.34, -6.566], [2.075, 6.952, -6.495], [6.959, 4.639, -4.92], [6.959, 9.278, -4.92], [2.32, 4.639, -4.92], [2.32, 9.278, -4.92], [0.0, 0.0, -3.28], [0.0, 4.639, -3.28], [4.639, 0.0, -3.28], [4.639, 4.639, -3.28], [0.0, 2.32, -1.64], [0.0, 6.959, -1.64], [4.639, 2.32, -1.64], [4.639, 6.959, -1.64], [2.32, 6.959, 0.0], [2.32, 2.32, 0.0], [6.959, 6.959, 0.0], [6.959, 2.32, 0.0], [2.32, 9.278, 1.64], [2.32, 4.639, 1.64], [6.959, 9.278, 1.64], [6.959, 4.639, 1.64], [4.639, 4.639, 3.28], [4.639, 0.0, 3.28], [9.278, 4.639, 3.28], [9.278, 0.0, 3.28], [4.639, 6.959, 4.92], [4.639, 2.32, 4.92], [9.278, 6.959, 4.92], [9.278, 2.32, 4.92], [6.998, 2.256, 6.525], [6.966, 6.85, 6.545], [2.278, 2.413, 6.581], [2.319, 7.085, 6.542], [6.867, 9.2, 8.134], [2.463, 4.774, 8.201], [7.077, 4.541, 8.208], [2.089, 9.333, 8.284], [4.53, 0.967, 9.38], [4.742, 3.661, 9.643], [0.157, 4.643, 9.761], [9.06, 8.88, 9.872], [8.193, 6.604, 11.562], [1.703, 3.192, 11.934], [4.82, 0.16, 12.106], [2.495, 7.033, 12.488], [8.601, 0.85, 12.49], [5.63, 4.094, 12.504], [0.529, 5.145, 13.616], [6.722, 8.147, 13.637], [3.638, 2.115, 13.666], [6.608, 1.943, 14.258], [0.473, 8.136, 14.266], [3.547, 5.094, 14.305], [0.589, 2.108, 14.836], [3.681, 8.298, 14.853], [6.76, 5.168, 14.968], [7.869, 7.328, 15.368], [8.922, 6.273, 15.371], [1.681, 4.272, 15.391], [5.834, 0.101, 15.389], [2.729, 3.217, 15.407], [4.778, 1.158, 15.409], [7.89, 0.123, 15.867], [1.695, 6.309, 15.908], [4.794, 3.214, 15.916], [0.708, 0.191, 16.133], [7.95, 2.221, 16.141], [1.76, 8.415, 16.163], [6.89, 3.26, 16.177], [3.802, 6.383, 16.18], [4.852, 5.323, 16.198], [2.84, 1.266, 16.77], [9.042, 4.341, 16.778], [5.927, 7.458, 16.784], [6.017, 1.33, 17.407], [9.097, 7.52, 17.39], [2.916, 4.438, 17.414], [9.17, 1.399, 18.0], [2.981, 7.597, 18.012], [6.078, 4.494, 18.038], [0.998, 3.53, 18.594], [4.089, 0.444, 18.593], [7.186, 6.627, 18.588], [5.104, 8.701, 18.595], [8.204, 5.606, 18.585], [2.015, 2.512, 18.595], [1.031, 5.644, 18.966], [4.125, 2.547, 18.967], [7.221, 8.727, 18.981], [3.124, 5.666, 19.426], [6.222, 2.571, 19.42], [9.312, 8.755, 19.406], [7.245, 1.554, 19.42], [1.052, 7.736, 19.418], [4.146, 4.646, 19.431], [8.36, 3.681, 19.994], [2.171, 0.592, 19.99], [5.26, 6.777, 19.991], [5.324, 0.659, 20.602], [8.425, 6.831, 20.601], [2.234, 3.749, 20.609], [8.484, 0.718, 21.206], [2.296, 6.902, 21.212], [5.388, 3.81, 21.216], [0.32, 2.854, 21.782], [3.416, 9.04, 21.787], [6.506, 5.951, 21.786], [4.433, 8.019, 21.787], [7.522, 4.929, 21.79], [1.336, 1.834, 21.783], [0.332, 4.945, 22.241], [3.431, 1.848, 22.237], [6.534, 8.043, 22.188], [2.448, 4.985, 22.622], [5.533, 1.881, 22.614], [8.62, 8.071, 22.597], [6.558, 0.862, 22.604], [0.363, 7.05, 22.625], [3.47, 3.965, 22.626], [7.66, 2.993, 23.182], [1.485, 9.174, 23.17], [4.587, 6.096, 23.179], [4.658, 9.23, 23.823], [7.72, 6.161, 23.828], [1.549, 3.064, 23.807]]}, "structure_relaxed_in_r2scan": {"lattice_angstrom": [[9.278, 0.0, 0.0], [0.0, 9.278, 0.0], [1.609, 0.734, 41.015]], "species": ["Sc", "Sc", "Sc", "C", "C", "C", "C", "C", "C", "Co", "Co", "Co", "C", "C", "C", "C", "C", "C", "Sc", "Sc", "Sc", "Sc", "Sc", "Sc", "Sc", "Sc", "Sc", "Te", "Te", "Te", "Te", "Te", "Cd", "Cd", "Cd", "Te", "Te", "Te", "Te", "Cd", "Cd", "Cd", "Cd", "Te", "Te", "Te", "Te", "Cd", "Cd", "Cd", "Cd", "Te", "Te", "Te", "Te", "Cd", "Cd", "Cd", "Cd", "Te", "Te", "Te", "Te", "Cd", "Cd", "Cd", "Cd", "Te", "Te", "Te", "Te", "Cd", "Cd", "Cd", "Cd", "Te", "Te", "Te", "Te", "Cd", "Cd", "Cd", "Cd", "Te", "Te", "Te", "Te", "Te", "Te", "Sc", "Sc", "Sc", "Sc", "Sc", "Sc", "Sc", "Sc", "Sc", "C", "C", "C", "C", "C", "C", "Co", "Co", "Co", "C", "C", "C", "C", "C", "C", "Sc", "Sc", "Sc", "Sc", "Sc", "Sc", "Sc", "Sc", "Sc", "C", "C", "C", "C", "C", "C", "Co", "Co", "Co", "C", "C", "C", "C", "C", "C", "Sc", "Sc", "Sc", "Sc", "Sc", "Sc", "Sc", "Sc", "Sc", "C", "C", "C", "C", "C", "C", "Co", "Co", "Co", "C", "C", "C", "C", "C", "C", "Sc", "Sc", "Sc", "Sc", "Sc", "Sc"], "cartesian_positions_angstrom": [[6.148, 8.538, -16.546], [3.059, 2.312, -16.542], [9.219, 5.443, -16.54], [7.226, 1.384, -15.966], [8.278, 0.338, -15.98], [4.167, 4.492, -15.917], [2.116, 6.559, -15.914], [1.085, 7.595, -15.887], [5.187, 3.449, -15.848], [7.259, 3.491, -15.592], [1.097, 0.365, -15.578], [4.171, 6.547, -15.436], [6.272, 6.571, -15.149], [4.194, 8.653, -15.128], [1.081, 2.431, -15.131], [0.032, 3.472, -15.099], [7.284, 5.52, -15.086], [3.136, 0.388, -15.08], [2.179, 4.572, -14.75], [8.408, 7.684, -14.67], [5.312, 1.494, -14.594], [8.439, 1.559, -14.109], [2.352, 7.793, -13.955], [5.406, 4.719, -13.931], [5.507, 7.833, -13.434], [2.184, 1.61, -13.358], [8.478, 4.628, -13.326], [6.615, 2.548, -12.18], [0.138, 8.899, -12.202], [2.382, 4.367, -11.973], [3.839, 0.009, -11.712], [6.718, 6.137, -11.492], [4.666, 4.742, -10.045], [-0.0, 9.152, -9.242], [4.532, 0.048, -9.024], [0.022, 2.478, -8.422], [4.674, 2.604, -8.088], [-0.014, 6.595, -8.314], [4.574, 6.815, -7.981], [7.171, 2.329, -6.566], [7.105, 6.952, -6.546], [2.161, 2.335, -6.576], [2.09, 6.959, -6.508], [6.959, 4.639, -4.92], [6.959, 9.278, -4.92], [2.32, 4.639, -4.92], [2.32, 9.278, -4.92], [0.0, 0.0, -3.28], [0.0, 4.639, -3.28], [4.639, 0.0, -3.28], [4.639, 4.639, -3.28], [0.0, 2.32, -1.64], [0.0, 6.959, -1.64], [4.639, 2.32, -1.64], [4.639, 6.959, -1.64], [2.32, 6.959, 0.0], [2.32, 2.32, 0.0], [6.959, 6.959, 0.0], [6.959, 2.32, 0.0], [2.32, 9.278, 1.64], [2.32, 4.639, 1.64], [6.959, 9.278, 1.64], [6.959, 4.639, 1.64], [4.639, 4.639, 3.28], [4.639, 0.0, 3.28], [9.278, 4.639, 3.28], [9.278, 0.0, 3.28], [4.639, 6.959, 4.92], [4.639, 2.32, 4.92], [9.278, 6.959, 4.92], [9.278, 2.32, 4.92], [6.991, 2.245, 6.548], [6.968, 6.861, 6.541], [2.277, 2.423, 6.613], [2.31, 7.081, 6.536], [6.857, 9.177, 8.134], [2.49, 4.809, 8.19], [7.134, 4.559, 8.184], [2.085, 9.314, 8.265], [4.508, 0.998, 9.377], [4.794, 3.638, 9.598], [0.197, 4.669, 9.76], [9.061, 8.896, 9.854], [8.21, 6.616, 11.56], [1.74, 3.227, 11.937], [4.85, 0.162, 12.099], [2.512, 7.056, 12.463], [8.635, 0.875, 12.474], [5.678, 4.144, 12.491], [0.552, 5.176, 13.57], [6.758, 8.179, 13.608], [3.7, 2.155, 13.635], [6.622, 1.958, 14.241], [0.479, 8.138, 14.244], [3.564, 5.097, 14.274], [0.602, 2.117, 14.792], [3.692, 8.298, 14.808], [6.776, 5.176, 14.952], [7.888, 7.327, 15.392], [8.918, 6.288, 15.398], [1.703, 4.266, 15.403], [5.842, 0.111, 15.402], [2.731, 3.233, 15.411], [4.802, 1.144, 15.416], [7.908, 0.133, 15.817], [1.7, 6.311, 15.87], [4.811, 3.223, 15.873], [0.719, 0.179, 16.106], [7.945, 2.216, 16.106], [1.753, 8.412, 16.132], [6.896, 3.243, 16.157], [3.809, 6.368, 16.149], [4.848, 5.321, 16.168], [2.861, 1.282, 16.77], [9.061, 4.355, 16.782], [5.943, 7.474, 16.794], [6.011, 1.318, 17.428], [9.087, 7.514, 17.42], [2.916, 4.431, 17.432], [9.16, 1.383, 18.004], [2.968, 7.584, 18.008], [6.069, 4.477, 18.037], [1.001, 3.521, 18.605], [4.086, 0.435, 18.61], [7.184, 6.615, 18.601], [5.105, 8.695, 18.601], [8.205, 5.594, 18.606], [2.019, 2.505, 18.608], [1.027, 5.628, 18.992], [4.116, 2.535, 18.997], [7.208, 8.713, 19.024], [3.12, 5.654, 19.427], [6.217, 2.557, 19.426], [9.308, 8.744, 19.413], [7.24, 1.537, 19.42], [1.049, 7.72, 19.421], [4.143, 4.632, 19.426], [8.354, 3.672, 20.021], [2.166, 0.582, 20.017], [5.254, 6.767, 20.019], [5.311, 0.65, 20.624], [8.419, 6.814, 20.622], [2.223, 3.737, 20.633], [8.469, 0.697, 21.235], [2.282, 6.88, 21.238], [5.371, 3.79, 21.242], [0.306, 2.833, 21.829], [3.407, 9.022, 21.832], [6.494, 5.935, 21.83], [4.43, 8.003, 21.83], [7.513, 4.911, 21.834], [1.327, 1.816, 21.823], [0.322, 4.928, 22.261], [3.422, 1.834, 22.246], [6.526, 8.031, 22.191], [2.426, 4.955, 22.66], [5.514, 1.852, 22.655], [8.599, 8.044, 22.635], [6.539, 0.83, 22.637], [0.343, 7.022, 22.656], [3.448, 3.931, 22.655], [7.642, 2.976, 23.236], [1.472, 9.154, 23.224], [4.564, 6.074, 23.237], [4.644, 9.205, 23.852], [7.694, 6.146, 23.851], [1.527, 3.04, 23.832]]}}, {"contact_face": "(001)", "contact_strains_percent": [1.3, -4.4], "area_angstrom2": 86.1, "formula": "C48Cd26Co12Sc48Te34", "electron_barrier_eV": 0.34, "hole_barrier_eV": 0.91, "interface_energy_J_per_m2": -0.13, "rough_electron_barriers_at_the_semiconductors_upper_and_lower_faces_from_the_field_in_its_middle_eV": [0.67, 0.01], "k_mesh": [4, 2, 1], "largest_force_eV_per_angstrom": 0.051, "relaxation_settled": true, "thickest_mixed_layer_angstrom": 0.0, "contact_atoms": 108, "contact_atoms_over_3.6_angstrom_from_the_semiconductors": 84, "structure_from_the_learned_potential": {"lattice_angstrom": [[4.639, 4.639, 0.0], [-9.278, 9.278, 0.0], [-4.748, 0.152, 39.384]], "species": ["C", "C", "C", "C", "C", "C", "C", "C", "C", "C", "C", "C", "Sc", "Sc", "Sc", "Sc", "Sc", "Sc", "Sc", "Sc", "Sc", "Sc", "Sc", "Sc", "Te", "Te", "Te", "Te", "Te", "Cd", "Cd", "Cd", "Te", "Te", "Te", "Te", "Cd", "Cd", "Cd", "Cd", "Te", "Te", "Te", "Te", "Cd", "Cd", "Cd", "Cd", "Te", "Te", "Te", "Te", "Cd", "Cd", "Cd", "Cd", "Te", "Te", "Te", "Te", "Cd", "Cd", "Cd", "Cd", "Te", "Te", "Te", "Te", "Cd", "Cd", "Cd", "Cd", "Te", "Te", "Te", "Te", "Cd", "Cd", "Cd", "Te", "Te", "Te", "Te", "Te", "Sc", "Sc", "Sc", "Sc", "Sc", "Sc", "Sc", "Sc", "Sc", "Sc", "Sc", "Sc", "C", "C", "C", "C", "C", "C", "C", "C", "C", "C", "C", "C", "Co", "Co", "Co", "Co", "Co", "Co", "Sc", "Sc", "Sc", "Sc", "Sc", "Sc", "C", "C", "C", "C", "C", "C", "C", "C", "C", "C", "C", "C", "Sc", "Sc", "Sc", "Sc", "Sc", "Sc", "Sc", "Sc", "Sc", "Sc", "Sc", "Sc", "C", "C", "C", "C", "C", "C", "C", "C", "C", "C", "C", "C", "Co", "Co", "Co", "Co", "Co", "Co", "Sc", "Sc", "Sc", "Sc", "Sc", "Sc"], "cartesian_positions_angstrom": [[-2.108, 10.305, -15.196], [-4.425, 7.989, -15.197], [-1.083, 9.278, -15.197], [-3.402, 6.959, -15.198], [-1.332, 4.886, -15.17], [4.072, 4.129, -15.151], [1.757, 1.815, -15.157], [0.996, 7.217, -15.17], [-0.295, 3.863, -15.158], [5.105, 3.102, -15.16], [2.019, 6.178, -15.155], [2.777, 0.773, -15.164], [-3.533, 4.772, -14.611], [-6.613, 7.85, -14.606], [-1.212, 7.088, -14.621], [-4.295, 10.171, -14.603], [1.886, 3.996, -14.537], [-0.431, 1.676, -14.442], [-1.586, 9.788, -12.97], [-3.918, 7.458, -12.977], [-0.844, 4.408, -12.951], [4.622, 3.594, -12.935], [1.483, 6.738, -12.948], [2.299, 1.268, -12.946], [-3.543, 4.771, -11.73], [-6.618, 7.841, -11.735], [-1.242, 7.102, -11.749], [-4.271, 10.142, -11.727], [1.911, 4.044, -11.642], [-0.389, 1.714, -11.434], [0.067, 4.632, -8.597], [-4.604, 9.364, -8.526], [-0.049, 1.977, -8.377], [0.031, 7.242, -8.183], [-4.611, 6.731, -8.247], [-4.637, 11.996, -8.194], [-2.279, 11.599, -6.554], [2.36, 2.302, -6.552], [-2.321, 2.311, -6.53], [-2.323, 6.959, -6.539], [-6.959, 9.278, -4.92], [2.32, 4.639, -4.92], [-2.32, 4.639, -4.92], [-2.32, 9.278, -4.92], [0.0, 9.278, -3.28], [-4.639, 9.278, -3.28], [4.639, 4.639, -3.28], [0.0, 4.639, -3.28], [-4.639, 6.959, -1.64], [-4.639, 11.598, -1.64], [0.0, 2.32, -1.64], [0.0, 6.959, -1.64], [-2.32, 2.32, 0.0], [-2.32, 6.959, 0.0], [-2.32, 11.598, 0.0], [2.32, 2.32, 0.0], [-2.32, 4.639, 1.64], [-2.32, 9.278, 1.64], [-6.959, 9.278, 1.64], [2.32, 4.639, 1.64], [4.639, 4.639, 3.28], [0.0, 4.639, 3.28], [0.0, 9.278, 3.28], [-4.639, 9.278, 3.28], [0.0, 2.32, 4.92], [0.0, 6.959, 4.92], [-4.639, 6.959, 4.92], [-4.639, 11.598, 4.92], [-2.33, 11.627, 6.605], [2.352, 2.275, 6.558], [2.316, 6.936, 6.555], [-2.345, 6.946, 6.551], [-2.052, 9.269, 8.146], [2.648, 4.599, 8.196], [-2.632, 4.614, 8.229], [-7.097, 9.348, 8.371], [0.008, 4.563, 8.361], [-4.467, 9.17, 9.361], [-6.365, 9.916, 11.398], [-4.045, 12.267, 11.617], [-0.16, 3.792, 11.68], [-3.195, 6.815, 11.678], [2.16, 6.124, 11.689], [-0.893, 9.16, 11.692], [-3.636, 9.53, 12.848], [-5.92, 7.216, 12.877], [2.523, 3.4, 12.893], [-0.531, 6.477, 12.918], [-2.858, 4.149, 12.916], [0.21, 1.087, 12.893], [-6.357, 9.946, 14.409], [-4.028, 12.257, 14.486], [-3.244, 6.846, 14.545], [-0.167, 3.768, 14.556], [2.158, 6.084, 14.562], [-0.933, 9.168, 14.56], [-3.138, 9.046, 15.095], [-4.159, 10.076, 15.087], [-5.442, 6.737, 15.101], [-6.477, 7.756, 15.091], [2.034, 3.882, 15.116], [-6.21, 12.136, 15.104], [-0.274, 1.572, 15.119], [-8.538, 9.809, 15.106], [-2.35, 3.636, 15.142], [-0.03, 5.956, 15.142], [-1.052, 6.982, 15.142], [-3.375, 4.659, 15.141], [-7.484, 8.8, 16.623], [-4.412, 5.695, 16.666], [-1.312, 2.595, 16.671], [-5.201, 11.084, 16.624], [-2.093, 8.014, 16.665], [1.008, 4.916, 16.67], [-2.49, 10.727, 16.635], [0.618, 7.625, 16.678], [3.721, 4.517, 16.644], [-4.804, 8.403, 16.631], [-1.703, 5.305, 16.677], [1.397, 2.204, 16.642], [-6.468, 7.754, 18.134], [-3.376, 4.661, 18.17], [-0.282, 1.566, 18.146], [-4.152, 10.071, 18.134], [-1.057, 6.981, 18.166], [2.037, 3.886, 18.147], [-8.533, 9.816, 18.141], [-5.444, 6.724, 18.139], [-2.348, 3.63, 18.172], [-6.216, 12.134, 18.142], [-3.124, 9.043, 18.139], [-0.028, 5.949, 18.167], [-4.024, 12.261, 18.91], [-0.93, 9.169, 18.937], [2.162, 6.076, 18.941], [-6.343, 9.941, 18.92], [-3.25, 6.849, 18.937], [-0.157, 3.757, 18.941], [-5.956, 7.235, 20.391], [-2.863, 4.144, 20.424], [0.228, 1.051, 20.394], [-3.636, 9.555, 20.391], [-0.543, 6.463, 20.412], [2.548, 3.371, 20.398], [-3.508, 11.749, 21.16], [-0.414, 8.656, 21.192], [2.678, 5.568, 21.19], [-5.826, 9.43, 21.163], [-2.731, 6.34, 21.192], [0.357, 3.246, 21.191], [-1.438, 9.687, 21.186], [1.65, 6.594, 21.196], [-4.534, 12.781, 21.162], [-3.758, 7.367, 21.186], [-0.665, 4.279, 21.196], [-6.854, 10.461, 21.165], [-2.469, 10.716, 22.654], [0.597, 7.603, 22.706], [3.714, 4.546, 22.661], [-4.791, 8.394, 22.655], [-1.676, 5.33, 22.707], [1.379, 2.21, 22.663], [-2.079, 8.002, 22.7], [0.999, 4.924, 22.705], [-5.183, 11.104, 22.66], [-4.391, 5.676, 22.696], [-1.329, 2.614, 22.702], [-7.501, 8.782, 22.659]]}, "structure_relaxed_in_r2scan": {"lattice_angstrom": [[4.639, 4.639, 0.0], [-9.278, 9.278, 0.0], [-4.75, 0.164, 39.407]], "species": ["C", "C", "C", "C", "C", "C", "C", "C", "C", "C", "C", "C", "Sc", "Sc", "Sc", "Sc", "Sc", "Sc", "Sc", "Sc", "Sc", "Sc", "Sc", "Sc", "Te", "Te", "Te", "Te", "Te", "Cd", "Cd", "Cd", "Te", "Te", "Te", "Te", "Cd", "Cd", "Cd", "Cd", "Te", "Te", "Te", "Te", "Cd", "Cd", "Cd", "Cd", "Te", "Te", "Te", "Te", "Cd", "Cd", "Cd", "Cd", "Te", "Te", "Te", "Te", "Cd", "Cd", "Cd", "Cd", "Te", "Te", "Te", "Te", "Cd", "Cd", "Cd", "Cd", "Te", "Te", "Te", "Te", "Cd", "Cd", "Cd", "Te", "Te", "Te", "Te", "Te", "Sc", "Sc", "Sc", "Sc", "Sc", "Sc", "Sc", "Sc", "Sc", "Sc", "Sc", "Sc", "C", "C", "C", "C", "C", "C", "C", "C", "C", "C", "C", "C", "Co", "Co", "Co", "Co", "Co", "Co", "Sc", "Sc", "Sc", "Sc", "Sc", "Sc", "C", "C", "C", "C", "C", "C", "C", "C", "C", "C", "C", "C", "Sc", "Sc", "Sc", "Sc", "Sc", "Sc", "Sc", "Sc", "Sc", "Sc", "Sc", "Sc", "C", "C", "C", "C", "C", "C", "C", "C", "C", "C", "C", "C", "Co", "Co", "Co", "Co", "Co", "Co", "Sc", "Sc", "Sc", "Sc", "Sc", "Sc"], "cartesian_positions_angstrom": [[-2.109, 10.275, -15.236], [-4.413, 7.973, -15.24], [-1.096, 9.267, -15.243], [-3.402, 6.959, -15.246], [-1.344, 4.871, -15.225], [4.075, 4.099, -15.184], [1.768, 1.792, -15.186], [0.994, 7.207, -15.221], [-0.306, 3.865, -15.19], [5.111, 3.092, -15.212], [2.002, 6.172, -15.188], [2.773, 0.752, -15.215], [-3.546, 4.77, -14.672], [-6.606, 7.828, -14.664], [-1.201, 7.064, -14.618], [-4.312, 10.173, -14.607], [1.887, 3.982, -14.579], [-0.433, 1.663, -14.454], [-1.59, 9.765, -12.996], [-3.912, 7.444, -13.014], [-0.885, 4.413, -12.994], [4.645, 3.559, -12.978], [1.461, 6.755, -12.987], [2.314, 1.224, -12.986], [-3.567, 4.773, -11.782], [-6.602, 7.806, -11.79], [-1.245, 7.077, -11.778], [-4.275, 10.116, -11.763], [1.899, 4.02, -11.69], [-0.407, 1.705, -11.483], [0.039, 4.672, -8.718], [-4.588, 9.353, -8.636], [-0.042, 2.011, -8.4], [0.024, 7.275, -8.168], [-4.614, 6.719, -8.239], [-4.628, 11.984, -8.179], [-2.282, 11.6, -6.556], [2.361, 2.302, -6.566], [-2.324, 2.312, -6.55], [-2.325, 6.958, -6.548], [-6.959, 9.278, -4.92], [2.32, 4.639, -4.92], [-2.32, 4.639, -4.92], [-2.32, 9.278, -4.92], [0.0, 9.278, -3.28], [-4.639, 9.278, -3.28], [4.639, 4.639, -3.28], [0.0, 4.639, -3.28], [-4.639, 6.959, -1.64], [-4.639, 11.598, -1.64], [0.0, 2.32, -1.64], [0.0, 6.959, -1.64], [-2.32, 2.32, 0.0], [-2.32, 6.959, 0.0], [-2.32, 11.598, 0.0], [2.32, 2.32, 0.0], [-2.32, 4.639, 1.64], [-2.32, 9.278, 1.64], [-6.959, 9.278, 1.64], [2.32, 4.639, 1.64], [4.639, 4.639, 3.28], [0.0, 4.639, 3.28], [0.0, 9.278, 3.28], [-4.639, 9.278, 3.28], [0.0, 2.32, 4.92], [0.0, 6.959, 4.92], [-4.639, 6.959, 4.92], [-4.639, 11.598, 4.92], [-2.333, 11.614, 6.622], [2.35, 2.301, 6.574], [2.315, 6.955, 6.551], [-2.347, 6.952, 6.553], [-2.062, 9.26, 8.143], [2.662, 4.625, 8.182], [-2.631, 4.62, 8.212], [-7.052, 9.368, 8.368], [0.016, 4.594, 8.433], [-4.442, 9.082, 9.488], [-6.407, 9.887, 11.427], [-4.059, 12.223, 11.638], [-0.18, 3.797, 11.73], [-3.16, 6.781, 11.716], [2.121, 6.138, 11.711], [-0.894, 9.152, 11.726], [-3.627, 9.486, 12.911], [-5.9, 7.199, 12.917], [2.504, 3.407, 12.929], [-0.543, 6.48, 12.931], [-2.868, 4.149, 12.93], [0.186, 1.087, 12.924], [-6.356, 9.945, 14.407], [-4.033, 12.261, 14.518], [-3.24, 6.838, 14.598], [-0.167, 3.767, 14.606], [2.177, 6.062, 14.554], [-0.951, 9.187, 14.562], [-3.141, 9.038, 15.156], [-4.149, 10.068, 15.127], [-5.439, 6.736, 15.156], [-6.476, 7.738, 15.124], [2.027, 3.871, 15.162], [-6.215, 12.143, 15.137], [-0.271, 1.572, 15.16], [-8.551, 9.808, 15.134], [-2.366, 3.631, 15.164], [-0.033, 5.965, 15.166], [-1.045, 6.98, 15.172], [-3.381, 4.643, 15.17], [-7.396, 8.892, 16.64], [-4.522, 5.593, 16.689], [-1.418, 2.485, 16.689], [-5.298, 10.99, 16.647], [-1.995, 8.118, 16.69], [1.111, 5.017, 16.691], [-2.546, 10.779, 16.651], [0.618, 7.623, 16.683], [3.768, 4.465, 16.657], [-4.764, 8.361, 16.651], [-1.707, 5.304, 16.683], [1.351, 2.246, 16.656], [-6.473, 7.746, 18.149], [-3.38, 4.649, 18.187], [-0.285, 1.568, 18.152], [-4.151, 10.07, 18.16], [-1.051, 6.98, 18.178], [2.032, 3.875, 18.17], [-8.543, 9.814, 18.151], [-5.442, 6.724, 18.15], [-2.361, 3.631, 18.189], [-6.216, 12.139, 18.164], [-3.135, 9.043, 18.167], [-0.03, 5.958, 18.179], [-4.025, 12.262, 18.898], [-0.944, 9.177, 18.952], [2.167, 6.067, 18.955], [-6.347, 9.942, 18.922], [-3.244, 6.845, 18.909], [-0.165, 3.765, 18.914], [-5.946, 7.228, 20.386], [-2.866, 4.144, 20.445], [0.218, 1.063, 20.389], [-3.646, 9.56, 20.431], [-0.544, 6.464, 20.424], [2.549, 3.365, 20.432], [-3.512, 11.757, 21.151], [-0.417, 8.66, 21.194], [2.67, 5.561, 21.195], [-5.84, 9.427, 21.161], [-2.741, 6.334, 21.183], [0.353, 3.254, 21.18], [-1.448, 9.68, 21.191], [1.651, 6.592, 21.198], [-4.53, 12.776, 21.15], [-3.755, 7.362, 21.175], [-0.675, 4.267, 21.187], [-6.863, 10.449, 21.162], [-2.368, 10.817, 22.649], [0.506, 7.516, 22.707], [3.807, 4.644, 22.656], [-4.9, 8.286, 22.649], [-1.596, 5.414, 22.703], [1.274, 2.108, 22.656], [-2.128, 8.045, 22.694], [1.034, 4.882, 22.7], [-5.185, 11.102, 22.65], [-4.347, 5.628, 22.694], [-1.38, 2.661, 22.699], [-7.509, 8.784, 22.652]]}}, {"contact_face": "(011)", "contact_strains_percent": [2.5, -3.5], "area_angstrom2": 64.6, "formula": "C42Cd21Co9Sc37Te24", "electron_barrier_eV": 0.04, "hole_barrier_eV": 1.2, "interface_energy_J_per_m2": -0.11, "k_mesh": [4, 4, 1], "largest_force_eV_per_angstrom": 0.113, "relaxation_settled": true, "thickest_mixed_layer_angstrom": 0.0, "contact_atoms": 88, "contact_atoms_over_3.6_angstrom_from_the_semiconductors": 72, "structure_from_the_learned_potential": {"lattice_angstrom": [[4.639, 4.639, 0.0], [-9.278, 4.639, 0.0], [-0.974, -1.727, 41.564]], "species": ["Sc", "Sc", "Sc", "C", "C", "C", "C", "C", "C", "C", "C", "Sc", "Sc", "Sc", "C", "Sc", "Sc", "Sc", "Te", "Te", "Te", "Cd", "Cd", "Cd", "Te", "Te", "Te", "Cd", "Cd", "Cd", "Te", "Te", "Te", "Cd", "Cd", "Cd", "Te", "Te", "Te", "Cd", "Cd", "Cd", "Te", "Te", "Te", "Cd", "Cd", "Cd", "Te", "Te", "Te", "Cd", "Cd", "Cd", "Te", "Te", "Te", "Cd", "Cd", "Cd", "Te", "Te", "Te", "Sc", "Sc", "Sc", "Sc", "C", "C", "Sc", "Sc", "Sc", "C", "C", "C", "C", "C", "C", "C", "Sc", "Sc", "Sc", "Co", "Co", "Co", "Sc", "Sc", "Sc", "C", "C", "C", "C", "C", "C", "Sc", "Sc", "Sc", "C", "C", "C", "C", "C", "C", "Sc", "Sc", "Sc", "Co", "Co", "Co", "Sc", "Sc", "Sc", "C", "C", "C", "C", "C", "C", "Sc", "Sc", "Sc", "C", "C", "C", "C", "C", "C", "Sc", "Sc", "Sc", "Co", "Co", "Co"], "cartesian_positions_angstrom": [[-0.452, 1.862, -15.945], [-6.657, 4.899, -15.939], [-3.561, 3.36, -15.928], [2.896, 4.393, -15.788], [-3.218, 7.466, -15.769], [-0.129, 5.97, -15.739], [-1.453, 3.558, -14.904], [1.631, 2.018, -14.884], [-4.578, 5.068, -14.863], [3.559, 4.768, -14.652], [-2.896, 7.919, -14.469], [-5.389, 7.137, -14.446], [0.814, 4.119, -14.425], [-2.285, 5.632, -14.419], [0.22, 6.395, -14.425], [-8.478, 5.192, -13.501], [-5.443, 3.687, -13.429], [-2.333, 2.268, -13.415], [2.284, 4.587, -11.611], [-2.402, 4.565, -11.59], [-6.793, 5.091, -11.214], [-0.004, 4.582, -9.922], [4.601, 4.598, -9.853], [-4.446, 4.642, -9.62], [-0.035, 2.305, -8.241], [0.012, 6.873, -8.218], [-4.606, 7.013, -8.137], [-2.317, 2.313, -6.535], [-2.266, 6.967, -6.516], [2.282, 2.318, -6.557], [-2.32, 4.639, -4.92], [-6.959, 4.639, -4.92], [2.32, 4.639, -4.92], [0.0, 0.0, -3.28], [0.0, 4.639, -3.28], [-4.639, 4.639, -3.28], [0.0, 2.32, -1.64], [0.0, 6.959, -1.64], [-4.639, 6.959, -1.64], [-2.32, 6.959, 0.0], [2.32, 2.32, 0.0], [-2.32, 2.32, 0.0], [-6.959, 4.639, 1.64], [2.32, 4.639, 1.64], [-2.32, 4.639, 1.64], [0.0, 4.639, 3.28], [-4.639, 4.639, 3.28], [0.0, 0.0, 3.28], [0.0, 6.959, 4.92], [-4.639, 6.959, 4.92], [0.0, 2.32, 4.92], [2.324, 2.215, 6.448], [-2.326, 2.481, 6.57], [-2.315, 6.878, 6.577], [2.394, 4.593, 7.989], [-6.865, 4.632, 8.161], [-2.532, 4.683, 8.419], [0.06, 4.494, 9.391], [-9.257, 4.654, 9.615], [-5.175, 4.721, 10.513], [-0.375, 2.29, 11.262], [-3.334, 7.689, 11.768], [0.2, 6.083, 11.812], [-2.572, 4.903, 11.986], [-5.464, 3.783, 13.39], [-2.217, 2.158, 13.528], [-8.364, 5.466, 13.527], [-2.887, 4.395, 14.191], [-6.19, 5.81, 14.507], [-3.772, 6.588, 14.532], [-0.569, 5.047, 14.542], [2.487, 3.464, 14.62], [0.254, 2.631, 14.676], [-4.548, 8.705, 14.995], [-1.414, 7.14, 14.985], [1.687, 5.579, 15.053], [-2.757, 4.692, 15.652], [-5.871, 6.26, 15.819], [0.335, 3.248, 15.905], [-3.966, 2.748, 15.961], [-7.078, 4.237, 16.005], [-0.877, 1.151, 16.05], [-1.85, 6.333, 16.701], [-4.98, 7.867, 16.748], [1.211, 4.792, 16.785], [-4.413, 5.312, 17.425], [1.751, 2.206, 17.51], [-1.382, 3.789, 17.44], [-5.612, 3.293, 17.61], [-8.73, 4.836, 17.639], [-2.565, 1.769, 17.64], [-2.312, 5.543, 18.56], [-5.397, 7.082, 18.591], [0.794, 3.995, 18.62], [-3.072, 7.701, 18.792], [3.109, 4.616, 18.817], [0.003, 6.164, 18.797], [-5.372, 3.724, 18.958], [-8.465, 5.256, 18.99], [-2.282, 2.178, 18.982], [-2.057, 5.956, 19.945], [-5.14, 7.503, 19.963], [1.039, 4.427, 19.981], [-3.244, 3.988, 20.032], [-6.326, 5.523, 20.039], [-0.155, 2.437, 20.039], [-5.8, 2.943, 20.809], [-8.885, 4.482, 20.818], [-2.713, 1.404, 20.821], [-3.731, 6.541, 21.595], [2.456, 3.448, 21.601], [-0.644, 5.003, 21.59], [-4.914, 4.552, 21.674], [1.274, 1.459, 21.673], [-1.824, 3.015, 21.676], [-1.588, 6.803, 22.655], [-4.68, 8.346, 22.66], [1.508, 5.264, 22.655], [-6.982, 4.349, 22.842], [-0.802, 1.256, 22.83], [-3.896, 2.806, 22.842], [-4.67, 4.982, 23.043], [1.524, 1.886, 23.038], [-1.564, 3.434, 23.042], [-1.329, 7.22, 24.011], [-4.418, 8.769, 24.012], [1.763, 5.687, 24.007], [-2.518, 5.204, 24.16], [-5.603, 6.756, 24.173], [0.561, 3.672, 24.146], [-5.085, 4.187, 24.911], [1.101, 1.11, 24.893], [-1.978, 2.659, 24.909]]}, "structure_relaxed_in_r2scan": {"lattice_angstrom": [[4.639, 4.639, 0.0], [-9.278, 4.639, 0.0], [-0.99, -1.769, 41.591]], "species": ["Sc", "Sc", "Sc", "C", "C", "C", "C", "C", "C", "C", "C", "Sc", "Sc", "Sc", "C", "Sc", "Sc", "Sc", "Te", "Te", "Te", "Cd", "Cd", "Cd", "Te", "Te", "Te", "Cd", "Cd", "Cd", "Te", "Te", "Te", "Cd", "Cd", "Cd", "Te", "Te", "Te", "Cd", "Cd", "Cd", "Te", "Te", "Te", "Cd", "Cd", "Cd", "Te", "Te", "Te", "Cd", "Cd", "Cd", "Te", "Te", "Te", "Cd", "Cd", "Cd", "Te", "Te", "Te", "Sc", "Sc", "Sc", "Sc", "C", "C", "Sc", "Sc", "Sc", "C", "C", "C", "C", "C", "C", "C", "Sc", "Sc", "Sc", "Co", "Co", "Co", "Sc", "Sc", "Sc", "C", "C", "C", "C", "C", "C", "Sc", "Sc", "Sc", "C", "C", "C", "C", "C", "C", "Sc", "Sc", "Sc", "Co", "Co", "Co", "Sc", "Sc", "Sc", "C", "C", "C", "C", "C", "C", "Sc", "Sc", "Sc", "C", "C", "C", "C", "C", "C", "Sc", "Sc", "Sc", "Co", "Co", "Co"], "cartesian_positions_angstrom": [[-0.459, 1.881, -15.958], [-6.649, 4.94, -15.974], [-3.556, 3.401, -15.96], [2.93, 4.433, -15.772], [-3.218, 7.51, -15.783], [-0.135, 6.002, -15.755], [-1.455, 3.576, -14.893], [1.612, 2.031, -14.89], [-4.569, 5.106, -14.872], [3.599, 4.775, -14.629], [-2.793, 7.912, -14.514], [-5.471, 7.162, -14.48], [0.742, 4.11, -14.44], [-2.357, 5.628, -14.418], [0.289, 6.403, -14.471], [-8.429, 5.172, -13.539], [-5.399, 3.71, -13.481], [-2.341, 2.26, -13.456], [2.329, 4.536, -11.65], [-2.431, 4.552, -11.589], [-6.807, 5.0, -11.201], [0.021, 4.57, -9.97], [4.612, 4.562, -9.863], [-4.452, 4.624, -9.626], [-0.047, 2.294, -8.243], [-0.005, 6.849, -8.209], [-4.626, 6.987, -8.112], [-2.328, 2.314, -6.562], [-2.284, 6.969, -6.533], [2.254, 2.318, -6.572], [-2.32, 4.639, -4.92], [-6.959, 4.639, -4.92], [2.32, 4.639, -4.92], [0.0, 0.0, -3.28], [0.0, 4.639, -3.28], [-4.639, 4.639, -3.28], [0.0, 2.32, -1.64], [0.0, 6.959, -1.64], [-4.639, 6.959, -1.64], [-2.32, 6.959, 0.0], [2.32, 2.32, 0.0], [-2.32, 2.32, 0.0], [-6.959, 4.639, 1.64], [2.32, 4.639, 1.64], [-2.32, 4.639, 1.64], [0.0, 4.639, 3.28], [-4.639, 4.639, 3.28], [0.0, 0.0, 3.28], [0.0, 6.959, 4.92], [-4.639, 6.959, 4.92], [0.0, 2.32, 4.92], [2.321, 2.195, 6.468], [-2.323, 2.437, 6.584], [-2.318, 6.869, 6.594], [2.369, 4.562, 7.997], [-6.848, 4.616, 8.157], [-2.532, 4.651, 8.369], [0.035, 4.498, 9.446], [-9.254, 4.653, 9.598], [-5.145, 4.716, 10.525], [-0.363, 2.254, 11.24], [-3.341, 7.721, 11.763], [0.214, 6.106, 11.814], [-2.561, 4.964, 12.026], [-5.442, 3.821, 13.431], [-2.19, 2.195, 13.536], [-8.341, 5.468, 13.557], [-2.907, 4.4, 14.191], [-6.216, 5.847, 14.547], [-3.729, 6.623, 14.544], [-0.571, 5.076, 14.553], [2.493, 3.512, 14.626], [0.242, 2.678, 14.656], [-4.521, 8.718, 15.005], [-1.391, 7.16, 15.004], [1.705, 5.592, 15.038], [-2.779, 4.692, 15.661], [-5.871, 6.271, 15.84], [0.318, 3.226, 15.915], [-3.944, 2.731, 15.965], [-7.065, 4.241, 16.027], [-0.853, 1.164, 16.051], [-1.85, 6.348, 16.732], [-5.002, 7.861, 16.753], [1.231, 4.776, 16.791], [-4.41, 5.314, 17.437], [1.751, 2.208, 17.525], [-1.369, 3.785, 17.458], [-5.589, 3.31, 17.638], [-8.708, 4.846, 17.653], [-2.551, 1.782, 17.651], [-2.315, 5.55, 18.586], [-5.411, 7.083, 18.615], [0.791, 3.995, 18.632], [-3.079, 7.716, 18.804], [3.126, 4.633, 18.829], [0.02, 6.168, 18.803], [-5.37, 3.713, 18.987], [-8.467, 5.255, 19.016], [-2.286, 2.174, 19.002], [-2.069, 5.969, 19.958], [-5.155, 7.505, 19.976], [1.032, 4.428, 19.987], [-3.239, 3.989, 20.037], [-6.32, 5.517, 20.049], [-0.151, 2.439, 20.051], [-5.799, 2.942, 20.821], [-8.89, 4.482, 20.839], [-2.716, 1.399, 20.833], [-3.733, 6.542, 21.619], [2.446, 3.445, 21.618], [-0.649, 5.001, 21.612], [-4.897, 4.548, 21.692], [1.28, 1.453, 21.692], [-1.818, 3.009, 21.69], [-1.588, 6.805, 22.665], [-4.691, 8.357, 22.664], [1.503, 5.263, 22.666], [-6.986, 4.348, 22.857], [-0.816, 1.261, 22.85], [-3.9, 2.803, 22.856], [-4.676, 4.986, 23.055], [1.513, 1.888, 23.056], [-1.578, 3.441, 23.054], [-1.364, 7.234, 24.025], [-4.464, 8.774, 24.018], [1.732, 5.685, 24.022], [-2.51, 5.199, 24.185], [-5.606, 6.75, 24.189], [0.566, 3.666, 24.174], [-5.097, 4.202, 24.922], [1.081, 1.111, 24.905], [-1.995, 2.663, 24.928]]}}, {"contact_face": "(001)", "contact_strains_percent": [3.1, -6.1], "area_angstrom2": 86.1, "formula": "C48Cd26Co12Sc48Te34", "electron_barrier_eV": 0.18, "hole_barrier_eV": 1.06, "interface_energy_J_per_m2": -0.31, "k_mesh": [4, 4, 1], "largest_force_eV_per_angstrom": 0.063, "relaxation_settled": true, "thickest_mixed_layer_angstrom": 0.0, "contact_atoms": 108, "contact_atoms_over_3.6_angstrom_from_the_semiconductors": 84, "structure_from_the_learned_potential": {"lattice_angstrom": [[-9.278, 0.0, 0.0], [-4.639, -9.278, 0.0], [5.55, 4.416, 39.397]], "species": ["C", "C", "C", "C", "C", "C", "C", "C", "C", "C", "C", "C", "Sc", "Sc", "Sc", "Sc", "Sc", "Sc", "Sc", "Sc", "Sc", "Sc", "Sc", "Sc", "Te", "Te", "Te", "Te", "Te", "Cd", "Cd", "Cd", "Te", "Te", "Te", "Te", "Cd", "Cd", "Cd", "Cd", "Te", "Te", "Te", "Te", "Cd", "Cd", "Cd", "Cd", "Te", "Te", "Te", "Te", "Cd", "Cd", "Cd", "Cd", "Te", "Te", "Te", "Te", "Cd", "Cd", "Cd", "Cd", "Te", "Te", "Te", "Te", "Cd", "Cd", "Cd", "Cd", "Te", "Te", "Te", "Te", "Cd", "Cd", "Cd", "Te", "Te", "Te", "Te", "Te", "Sc", "Sc", "Sc", "Sc", "Sc", "Sc", "Sc", "Sc", "Sc", "Sc", "Sc", "Sc", "C", "C", "C", "C", "C", "C", "C", "C", "C", "C", "C", "C", "Co", "Co", "Co", "Co", "Co", "Co", "Sc", "Sc", "Sc", "Sc", "Sc", "Sc", "C", "C", "C", "C", "C", "C", "C", "C", "C", "C", "C", "C", "Sc", "Sc", "Sc", "Sc", "Sc", "Sc", "Sc", "Sc", "Sc", "Sc", "Sc", "Sc", "C", "C", "C", "C", "C", "C", "C", "C", "C", "C", "C", "C", "Co", "Co", "Co", "Co", "Co", "Co", "Sc", "Sc", "Sc", "Sc", "Sc", "Sc"], "cartesian_positions_angstrom": [[-10.75, -7.352, -15.222], [-8.24, -6.271, -15.219], [-3.004, -4.275, -15.213], [-12.111, -7.813, -15.207], [-6.879, -5.816, -15.203], [-2.069, -0.061, -15.209], [-4.373, -4.718, -15.202], [-5.337, -8.906, -15.2], [-5.936, -1.608, -15.194], [-8.412, -2.746, -15.19], [-4.563, -1.217, -15.192], [-9.786, -3.129, -15.19], [-10.249, -5.244, -14.603], [-8.744, -8.379, -14.606], [-2.533, -2.166, -14.589], [-6.392, -3.727, -14.55], [-7.966, -0.62, -14.554], [-4.859, -6.806, -14.474], [-3.624, -4.49, -12.984], [-11.38, -7.546, -12.984], [-6.079, -9.111, -12.979], [-7.621, -6.071, -12.971], [-5.25, -1.434, -12.925], [-9.099, -2.932, -12.909], [-10.256, -5.252, -11.727], [-8.755, -8.387, -11.731], [-2.515, -2.163, -11.718], [-6.306, -3.862, -11.667], [-8.03, -0.489, -11.672], [-4.859, -6.783, -11.45], [-9.215, -0.104, -8.577], [-9.261, -9.229, -8.489], [-4.662, -6.721, -8.41], [-4.628, -2.577, -8.226], [-9.272, -2.714, -8.213], [-9.289, -6.605, -8.176], [-6.945, -2.35, -6.558], [-2.311, -2.348, -6.56], [-6.98, -6.929, -6.541], [-11.588, -6.928, -6.54], [-6.959, 0.0, -4.92], [-2.32, 0.0, -4.92], [-6.959, -4.639, -4.92], [-11.598, -4.639, -4.92], [-4.639, -4.639, -3.28], [-9.278, -4.639, -3.28], [0.0, 0.0, -3.28], [-4.639, 0.0, -3.28], [-4.639, -2.32, -1.64], [-9.278, -2.32, -1.64], [-4.639, -6.959, -1.64], [-9.278, -6.959, -1.64], [-11.598, -6.959, 0.0], [-6.959, -6.959, 0.0], [-6.959, -2.32, 0.0], [-2.32, -2.32, 0.0], [-11.598, -4.639, 1.64], [-6.959, -4.639, 1.64], [-6.959, 0.0, 1.64], [-2.32, 0.0, 1.64], [-9.278, -9.278, 3.28], [-4.639, -9.278, 3.28], [-4.639, -4.639, 3.28], [-9.278, -4.639, 3.28], [-9.278, -6.959, 4.92], [-4.639, -6.959, 4.92], [-4.639, -2.32, 4.92], [-9.278, -2.32, 4.92], [-2.31, -2.326, 6.531], [-6.983, -2.412, 6.585], [-11.609, -6.871, 6.564], [-6.954, -6.936, 6.519], [-6.501, -9.259, 8.126], [-7.332, -4.708, 8.238], [-11.389, -4.594, 8.232], [-11.757, -9.269, 8.391], [-4.72, -4.77, 8.785], [-9.098, -9.166, 8.612], [-7.39, -0.065, 11.387], [-4.228, -6.404, 11.592], [-5.947, -3.016, 11.63], [-8.192, -7.783, 11.652], [-2.03, -1.648, 11.692], [-9.719, -4.705, 11.701], [-7.026, -5.466, 12.873], [-3.17, -3.962, 12.89], [-5.542, -8.611, 12.926], [-8.638, -2.374, 12.936], [-10.838, -7.03, 12.938], [-4.653, -0.813, 12.948], [-7.424, -0.068, 14.426], [-4.326, -6.263, 14.494], [-5.886, -3.159, 14.508], [-8.179, -7.786, 14.546], [-9.738, -4.709, 14.555], [-2.027, -1.634, 14.562], [-7.71, -5.681, 15.148], [-2.491, -3.748, 15.154], [-6.342, -5.279, 15.15], [-3.86, -4.156, 15.152], [-9.27, -2.604, 15.166], [-7.902, -2.165, 15.16], [-4.808, -8.354, 15.159], [-11.581, -7.26, 15.157], [-10.213, -6.82, 15.167], [-6.167, -8.808, 15.171], [-5.397, -1.074, 15.163], [-4.038, -0.613, 15.182], [-12.83, -7.81, 16.648], [-8.966, -6.254, 16.668], [-5.1, -4.714, 16.652], [-10.515, -3.169, 16.671], [-6.655, -1.605, 16.651], [-2.785, -0.066, 16.675], [-10.14, -8.578, 16.673], [-6.249, -7.03, 16.685], [-11.686, -5.491, 16.682], [-7.799, -3.93, 16.685], [-3.96, -2.392, 16.686], [-9.344, -0.842, 16.675], [-11.573, -7.284, 18.141], [-7.707, -5.734, 18.143], [-3.844, -4.191, 18.141], [-9.256, -2.642, 18.143], [-5.392, -1.092, 18.144], [-6.159, -8.827, 18.147], [-4.814, -8.332, 18.143], [-10.228, -6.784, 18.144], [-6.361, -5.236, 18.141], [-2.499, -3.692, 18.143], [-7.912, -2.139, 18.141], [-4.047, -0.596, 18.148], [-7.425, -0.07, 18.95], [-8.197, -7.802, 18.95], [-4.332, -6.258, 18.949], [-9.744, -4.71, 18.948], [-5.88, -3.162, 18.946], [-2.011, -1.618, 18.947], [-10.906, -7.032, 20.404], [-7.039, -5.484, 20.404], [-3.175, -3.94, 20.404], [-8.585, -2.393, 20.402], [-4.722, -0.845, 20.407], [-5.49, -8.58, 20.406], [-8.867, -8.056, 21.211], [-5.006, -6.512, 21.211], [-10.418, -4.964, 21.208], [-6.555, -3.414, 21.208], [-2.681, -1.874, 21.205], [-8.094, -0.329, 21.211], [-11.39, -9.105, 21.212], [-7.523, -7.556, 21.215], [-3.661, -6.014, 21.212], [-9.075, -4.461, 21.213], [-5.209, -2.919, 21.207], [-1.337, -1.375, 21.211], [-10.13, -8.568, 22.679], [-6.263, -7.033, 22.696], [-11.676, -5.492, 22.678], [-7.818, -3.927, 22.696], [-3.944, -2.393, 22.671], [-9.35, -0.857, 22.696], [-2.77, -0.076, 22.67], [-12.845, -7.814, 22.674], [-8.962, -6.251, 22.672], [-5.124, -4.713, 22.671], [-10.507, -3.164, 22.683], [-6.661, -1.621, 22.685]]}, "structure_relaxed_in_r2scan": {"lattice_angstrom": [[-9.278, 0.0, 0.0], [-4.639, -9.278, 0.0], [5.544, 4.419, 39.398]], "species": ["C", "C", "C", "C", "C", "C", "C", "C", "C", "C", "C", "C", "Sc", "Sc", "Sc", "Sc", "Sc", "Sc", "Sc", "Sc", "Sc", "Sc", "Sc", "Sc", "Te", "Te", "Te", "Te", "Te", "Cd", "Cd", "Cd", "Te", "Te", "Te", "Te", "Cd", "Cd", "Cd", "Cd", "Te", "Te", "Te", "Te", "Cd", "Cd", "Cd", "Cd", "Te", "Te", "Te", "Te", "Cd", "Cd", "Cd", "Cd", "Te", "Te", "Te", "Te", "Cd", "Cd", "Cd", "Cd", "Te", "Te", "Te", "Te", "Cd", "Cd", "Cd", "Cd", "Te", "Te", "Te", "Te", "Cd", "Cd", "Cd", "Te", "Te", "Te", "Te", "Te", "Sc", "Sc", "Sc", "Sc", "Sc", "Sc", "Sc", "Sc", "Sc", "Sc", "Sc", "Sc", "C", "C", "C", "C", "C", "C", "C", "C", "C", "C", "C", "C", "Co", "Co", "Co", "Co", "Co", "Co", "Sc", "Sc", "Sc", "Sc", "Sc", "Sc", "C", "C", "C", "C", "C", "C", "C", "C", "C", "C", "C", "C", "Sc", "Sc", "Sc", "Sc", "Sc", "Sc", "Sc", "Sc", "Sc", "Sc", "Sc", "Sc", "C", "C", "C", "C", "C", "C", "C", "C", "C", "C", "C", "C", "Co", "Co", "Co", "Co", "Co", "Co", "Sc", "Sc", "Sc", "Sc", "Sc", "Sc"], "cartesian_positions_angstrom": [[-10.747, -7.358, -15.248], [-8.232, -6.266, -15.245], [-3.001, -4.286, -15.228], [-12.099, -7.8, -15.222], [-6.881, -5.826, -15.22], [-2.055, -0.059, -15.229], [-4.365, -4.706, -15.212], [-5.332, -8.912, -15.214], [-5.921, -1.61, -15.218], [-8.414, -2.735, -15.213], [-4.558, -1.198, -15.226], [-9.774, -3.148, -15.222], [-10.251, -5.255, -14.597], [-8.726, -8.371, -14.591], [-2.522, -2.172, -14.581], [-6.383, -3.732, -14.555], [-7.954, -0.615, -14.543], [-4.853, -6.808, -14.474], [-3.602, -4.479, -12.971], [-11.356, -7.564, -12.979], [-6.089, -9.128, -12.978], [-7.619, -6.063, -12.968], [-5.233, -1.416, -12.981], [-9.095, -2.942, -12.953], [-10.253, -5.252, -11.723], [-8.732, -8.388, -11.708], [-2.51, -2.166, -11.708], [-6.304, -3.839, -11.672], [-8.027, -0.498, -11.642], [-4.867, -6.788, -11.47], [-9.224, -0.115, -8.725], [-9.269, -9.235, -8.647], [-4.66, -6.73, -8.393], [-4.645, -2.582, -8.213], [-9.293, -2.713, -8.182], [-9.285, -6.611, -8.164], [-6.962, -2.343, -6.572], [-2.33, -2.338, -6.567], [-6.978, -6.938, -6.568], [-11.587, -6.93, -6.565], [-6.959, 0.0, -4.92], [-2.32, 0.0, -4.92], [-6.959, -4.639, -4.92], [-11.598, -4.639, -4.92], [-4.639, -4.639, -3.28], [-9.278, -4.639, -3.28], [0.0, 0.0, -3.28], [-4.639, 0.0, -3.28], [-4.639, -2.32, -1.64], [-9.278, -2.32, -1.64], [-4.639, -6.959, -1.64], [-9.278, -6.959, -1.64], [-11.598, -6.959, 0.0], [-6.959, -6.959, 0.0], [-6.959, -2.32, 0.0], [-2.32, -2.32, 0.0], [-11.598, -4.639, 1.64], [-6.959, -4.639, 1.64], [-6.959, 0.0, 1.64], [-2.32, 0.0, 1.64], [-9.278, -9.278, 3.28], [-4.639, -9.278, 3.28], [-4.639, -4.639, 3.28], [-9.278, -4.639, 3.28], [-9.278, -6.959, 4.92], [-4.639, -6.959, 4.92], [-4.639, -2.32, 4.92], [-9.278, -2.32, 4.92], [-2.316, -2.314, 6.544], [-6.978, -2.407, 6.606], [-11.611, -6.886, 6.587], [-6.958, -6.951, 6.533], [-6.49, -9.262, 8.11], [-7.337, -4.715, 8.225], [-11.386, -4.59, 8.219], [-11.745, -9.283, 8.387], [-4.72, -4.767, 8.858], [-9.073, -9.14, 8.792], [-7.42, -0.07, 11.412], [-4.225, -6.385, 11.584], [-5.958, -3.033, 11.623], [-8.177, -7.785, 11.624], [-2.036, -1.656, 11.669], [-9.717, -4.708, 11.703], [-7.033, -5.476, 12.925], [-3.165, -3.953, 12.936], [-5.567, -8.606, 12.91], [-8.664, -2.389, 12.928], [-10.814, -7.019, 12.927], [-4.64, -0.823, 12.932], [-7.42, -0.07, 14.423], [-4.328, -6.269, 14.496], [-5.884, -3.153, 14.51], [-8.185, -7.795, 14.533], [-9.739, -4.711, 14.55], [-2.016, -1.63, 14.547], [-7.709, -5.694, 15.184], [-2.494, -3.733, 15.186], [-6.35, -5.272, 15.175], [-3.856, -4.15, 15.176], [-9.265, -2.596, 15.185], [-7.903, -2.171, 15.169], [-4.815, -8.364, 15.168], [-11.58, -7.244, 15.163], [-10.216, -6.827, 15.182], [-6.166, -8.801, 15.195], [-5.39, -1.057, 15.176], [-4.038, -0.617, 15.204], [-12.828, -7.814, 16.652], [-8.967, -6.259, 16.675], [-5.104, -4.711, 16.659], [-10.518, -3.164, 16.678], [-6.654, -1.609, 16.657], [-2.781, -0.072, 16.68], [-10.134, -8.579, 16.68], [-6.254, -7.028, 16.691], [-11.684, -5.49, 16.687], [-7.804, -3.932, 16.689], [-3.952, -2.394, 16.694], [-9.344, -0.843, 16.681], [-11.573, -7.29, 18.139], [-7.707, -5.74, 18.147], [-3.842, -4.204, 18.144], [-9.252, -2.651, 18.145], [-5.39, -1.101, 18.144], [-6.158, -8.833, 18.148], [-4.813, -8.323, 18.143], [-10.232, -6.77, 18.142], [-6.365, -5.221, 18.144], [-2.502, -3.682, 18.148], [-7.912, -2.132, 18.143], [-4.046, -0.588, 18.15], [-7.421, -0.072, 18.945], [-8.193, -7.804, 18.947], [-4.331, -6.262, 18.944], [-9.742, -4.712, 18.945], [-5.878, -3.162, 18.943], [-2.009, -1.619, 18.946], [-10.902, -7.031, 20.407], [-7.035, -5.482, 20.408], [-3.172, -3.939, 20.406], [-8.582, -2.392, 20.407], [-4.717, -0.845, 20.408], [-5.487, -8.58, 20.409], [-8.865, -8.06, 21.206], [-5.001, -6.524, 21.21], [-10.412, -4.973, 21.208], [-6.552, -3.421, 21.208], [-2.68, -1.874, 21.203], [-8.092, -0.332, 21.21], [-11.392, -9.088, 21.209], [-7.524, -7.538, 21.21], [-3.661, -6.001, 21.206], [-9.072, -4.452, 21.211], [-5.209, -2.908, 21.203], [-1.336, -1.363, 21.208], [-10.125, -8.577, 22.678], [-6.262, -7.031, 22.696], [-11.678, -5.486, 22.678], [-7.817, -3.931, 22.696], [-3.945, -2.392, 22.67], [-9.351, -0.854, 22.694], [-2.774, -0.07, 22.659], [-12.837, -7.81, 22.665], [-8.963, -6.252, 22.664], [-5.115, -4.714, 22.661], [-10.509, -3.164, 22.671], [-6.66, -1.62, 22.672]]}}], "notes_on_the_results": {"notes": ["in cells 1, 2, 3 and 4 the two interfaces together are rich in the semiconductor's anions, as the search could choose among a face's endings and add atoms; a real contact with fewer to draw on could have another barrier", "at electron barriers under 0.12 eV the Fermi level is inside r²SCAN's own conduction band, whose electrons may hold the barrier up", "a negative interface energy may mean that the two crystals gain by reacting, or may come from where a free chemical potential was put in its range. The barrier is that of the arrangements found, and another search could give a different one", "the search could add or remove atoms at the chemical potentials given, as if from a reservoir, and the interface energy includes what that gained; had the two crystals been their only source, with pure elements left over, the same cells would give 1.26 J/m², or less if those elements reacted in turn", "the calculated gap is 0.2 to 0.4 eV narrower than the measured one"]}, "run_times": ["structure search with the learned potential PET-MAD, 5 runs (133 to 183 atoms): 979 to 1,361 s each on 16 vCPUs (AMD EPYC).", "r²SCAN relaxation in our DFT code, 4 runs (133 to 168 atoms): 223 to 614 s each on 16 vCPUs (AMD EPYC).", "r²SCAN single point in our DFT code (167 atoms): 548 s on 60 vCPUs (AMD EPYC).", "r²SCAN single point in our DFT code, 2 runs (133 to 168 atoms): 222 to 230 s each on 16 vCPUs (AMD EPYC, Intel Xeon).", "r²SCAN single point in our DFT code (168 atoms): 190 s on 60 vCPUs (AMD EPYC)."]}